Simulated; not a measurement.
{"formula": "Os2O5", "space_group": "C2/c", "property": "magnetic ground state among collinear orders", "method": {"name": "r²SCAN", "program": "dft", "known_error": "On insulators without a U in our tests, it told rightly whether a magnet has a net moment or is an antiferromagnet in 124 of 135, missed measured ordered moments by 0.4 μB on average, and gave an order to 9 of 22 that really have none. Its competing phases and elements may have used any of our builds. Put on one zero, their energies agreed within 0.13 meV per atom in nine of ten, but about one magnetic run in fifty ended in another state."}, "notes": ["The moments are spins alone, and a site's is that within a sphere whose radius is about 0.4 of its atom's shortest bond. That holds only a third to three quarters of a 4d or 5d ion's spin.", "A label such as O2 counts that element's sites, in the structure's order.", "The values with spin–orbit coupling rest on a further run, with no atom moved and the spins started along c. All the others leave it out.", "The magnetic orders were compared without spin–orbit coupling, which is strong on Os, and can change which is lowest."], "caution": "Some of these results are doubtful; see the notes after them.", "values": {"magnetic_order": "antiferromagnetic", "kind_of_order_is_decided_in_this_method": true, "net_moment_μB_per_formula_unit": 0.0, "site_moments_μB": {"Os": [0.74, -0.74], "O2": [0.05, -0.05]}, "with_spin_orbit": {"sizes_of_spin_moments_μB": {"Os": 0.67}}, "without_it_on_the_same_k_points": {"sizes_of_spin_moments_μB": {"Os": 0.74}}, "list_of_orders": [{"order": "the ground state's order (spins opposed in none of the Os–Os pairs at 3.17 Å, all at 3.42 Å and all at 3.52 Å)", "energy_meV_per_magnetic_atom": -73}, {"order": "spins opposed in all of the Os–Os pairs at 3.17 Å, all at 3.42 Å and all at 3.52 Å", "energy_meV_per_magnetic_atom": -60}, {"order": "no moments", "energy_meV_per_magnetic_atom": 0}]}, "structure": {"cell": {"a": 12.352, "b": 4.736, "c": 5.319, "beta": 102.06}, "sites": [["Os", "8f", 0.141, 0.2443, 0.283], ["O", "4e", 0, 0.4087, 0.25], ["O", "8f", 0.104, 0.0633, 0.9679], ["O", "8f", 0.2015, 0.4193, 0.631]], "relaxed_in": "r²SCAN", "starting_structure": "a calculated one from the Open Quantum Materials Database"}, "ground_state": {"method": "r²SCAN", "program": "dft", "energy_above_hull_meV_per_atom": 0}, "notes_on_the_results": {"notes": ["By their coarse meshes of k-points, the list's energies can be several meV off.", "Spins are parallel out to 3.16 Å, and opposed in all of the Os–Os pairs at 3.43 Å and in all at 3.53 Å. The spins form (110) layers 0.9 to 1.2 Å apart, two up and two down. The pairs that O bridges at over 140° are Os–O–Os at 3.53 Å (143°), all opposed.", "This is the lowest state found from 11 collinear starts. The list's distances and energies, per Os, are from rougher runs with fewer k-points, on the structure relaxed from parallel spins. With the two compared states relaxed and with the full k-points, this state lies 79 meV per Os below the state without moments.", "Without a U, the gap in r²SCAN of a compound with moments on an open d shell can be several times too narrow."]}}